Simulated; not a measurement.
{"step": "Si–H + H in a bond of the channel → bare Si + H₂, in a cell of charge −1", "site": "a dangling bond on Si, backed by two C and one N", "place": "0.6 Å into the 4H-SiC from interface 2, 4H-SiC(11-20) under nitrided SiO₂", "stack": "nitrided SiO₂ on 4H-SiC(11-20)", "series": ["H that takes the H off one passivated site (at H164, a dangling bond on Si, backed by two C and one N) in a stack of nitrided SiO₂ on 4H-SiC(11-20), by that H", "the step X–H + H in a bond of the channel → bare X + H₂, in a cell of charge −1 (X is the site's own atom), at the dangling bonds in a stack of nitrided SiO₂ on 4H-SiC(11-20)"], "model": "The clean cell has 251 atoms and is 10.7 × 10.1 Å in the plane. It repeats 15 Å of 4H-SiC and 12 Å of amorphous SiO₂, with no vacuum. In the plane the 4H-SiC has r²SCAN's lattice constant (a = 3.078 Å). The film is one small, fully bonded network of about 2.3 g/cm³, which stands in for the glass. Each face has seven Si–O and one C–Si bonds to the film, with six threefold N atoms in place of C. The cell is one of 48 networks that were annealed by switching bonds under a model of springs, with four H atoms on chosen sorts of site. The learned potential PET-MAD relaxed the lowest, and r²SCAN chose among eight for a low energy, a clean gap, a small field in the channel and a usual density. The cell was aged until 47 anneals and pushes with PET-MAD proposed nothing that r²SCAN put 0.01 eV lower. r²SCAN then relaxed its atoms and its period. A real interface has many local structures, and this is only one.", "method": "Plane-wave PAW DFT in our DFT code, with waves that fade out about a cutoff of 510 eV and end at 561, the one k-point (¼, ¼, ¼) and 0.01 eV of Gaussian smearing. A model of springs sketched routes for this step, with its possible partners and the sides from which they meet. A learned potential followed those, and proposed 3 routes. The meta-GGA r²SCAN took a single point at each one's top, and relaxed the ends of the lowest 2, with all atoms free in a fixed lattice. It ran a climbing-image nudged elastic band of five inner images on 1 of them. The screened hybrid HSE06 then relaxed that route's ends and band again. The values in the double range-separated hybrid HISS are single points on HSE06's structures. A charge's periodic images are removed by this study's own solution of Komsa and Pasquarello's model for layered dielectrics. A band edge is the bulk's in the same functional, lined up by the potential in its layer. Every functional's start, top and end were solved with a search for lower electronic states. This is one step at one site of one model, and another mechanism can be lower. The energies have no vibrations, tunnelling or temperature.", "known_errors": "Against 10 measured activation energies of H₂'s reaction with dangling bonds and of the H's loss, with zero-point terms, HSE06 was 0.35 eV off on average (16% of their size). That missed our marks, but beat predicting no change between like cases. The others' mean misses were: HISS 0.36 eV (17%), r²SCAN 0.39 eV (18%). At the Si and Ge of a channel, its barriers counted from H₂ in the gas were on average 0.33 eV too low (21%), and its energies to free an H atom 0.48 eV too high (18%). Some of the measured barriers count from H₂ dissolved in the oxide, which could move that first error by 0.1 eV (6%) either way. Those are all in Si, SiGe, SiC or SiO₂, and no other material's, passivant's or step's energy was checked. In 162 cases drawn at random, a wider search from another seed found a top over 0.1 eV lower in r²SCAN for 11, by up to 1.05 eV (65% of its barrier). In 124 cases, VASP's r²SCAN barrier on the same structures differed by 0.01 eV on average (0.9%). A site alone was relaxed once from the clean stack's structure, with no search for lower forms. ", "notes": ["In HSE06 and r²SCAN H253 starts on Si11 alone, and not midway in a bond."], "conventions": "The reaction energy is the end's less the start's. Each is this route's own local minimum, with the reactants or the products side by side, and their lowest form can lie well under it. Atoms keep their numbers in the clean stack, but for added ones and the site's own H, which follow those, and z runs across the layers. Each near atom is given in one periodic image, so a bond may cross the cell's edge. An IAO charge is an atom's charge in our DFT code's intrinsic atomic orbitals. This thin cell's gap is wider than the bulk's, so it can hold a carrier on atoms that it would leave in a thick layer.", "bonds_in_HSE06": {"broken": ["Si1–H252", "Si11–H253"], "formed": ["H252–H253"]}, "barrier_eV": {"HSE06": 1.56, "HISS": 1.73, "r²SCAN": 1.53}, "reverse_barrier_eV": {"HSE06": 0.52, "HISS": 0.65, "r²SCAN": 0.52}, "reaction_energy_eV": {"HSE06": 1.05, "HISS": 1.08, "r²SCAN": 1.01}, "eV over the neutral dangling bond alone, H₂ in the gas and an electron at the conduction edge of 4H-SiC": {"start": {"HSE06": -0.81, "HISS": -1.01, "r²SCAN": -0.67}, "top": {"HSE06": 0.75, "HISS": 0.72, "r²SCAN": 0.86}, "end": {"HSE06": 0.23, "HISS": 0.07, "r²SCAN": 0.34}}, "agreement_of_the_functionals": {"spread_of_the_barrier": "0.20 eV, or 13% of HSE06's barrier", "all_give_the_reaction_energy_one_sign": true}, "paths": {"HSE06": {"distance_along_it_angstrom": [0.0, 1.38, 2.36, 3.42, 3.97, 4.86, 6.01], "uncorrected_energy_eV": [0.0, 1.57, 1.34, 1.05, 1.09, 1.13, 1.05], "lengths_angstrom": {"Si1–H252": [1.47, 1.73, 2.13, 2.44, 2.66, 3.15, 3.85], "Si11–H253": [1.65, 2.13, 2.79, 3.37, 3.38, 3.55, 3.88], "C30–H253": [2.35, 2.47, 3.08, 3.9, 3.8, 3.85, 4.03], "H252–H253": [2.04, 0.86, 0.76, 0.75, 0.74, 0.74, 0.74]}}, "r²SCAN": {"distance_along_it_angstrom": [0.0, 0.74, 1.57, 2.62, 3.57, 4.78, 5.87], "uncorrected_energy_eV": [0.0, 0.44, 1.53, 1.23, 1.02, 1.08, 1.01], "lengths_angstrom": {"Si1–H252": [1.47, 1.48, 1.75, 2.16, 2.52, 3.14, 3.82], "Si11–H253": [1.66, 1.67, 2.17, 2.89, 3.37, 3.56, 3.87], "C30–H253": [2.36, 2.26, 2.51, 3.23, 3.85, 3.86, 4.03], "H252–H253": [2.04, 1.65, 0.85, 0.76, 0.75, 0.74, 0.73]}}}, "hydrogen's_vibrations_in_r²SCAN": {"moving_atoms_with_all_others_held": ["H252", "H253"], "harmonic_modes_per_cm": {"start": [650, 810, 1183, 1296, 1548, 2231], "top": [248, 646, 788, 1023, 1345, 2618], "end": [299, 374, 485, 559, 732, 4500]}, "note": "The top's unstable mode needs atoms that are held here, so it isn't among these, and the top's zero-point term keeps a mode too many.", "zero_point_energy_to_add_eV": {"barrier": {"H": -0.065, "D": -0.046}, "reverse_barrier": {"H": -0.017, "D": -0.012}, "reaction_energy": {"H": -0.048, "D": -0.034}}}, "rates": {"about": "Estimates as (kT/h) exp(−barrier/kT), with any zero-point term above, and with no entropy or tunnelling. They are for atoms that already lie as at that end, so the supply of a reactant isn't in them. A barrier under 0.15 eV has none, nor has a path with no top between its ends, or an end that is held or that lies over a dip. The isotope ratio is from the harmonic partition functions of the modes above. An error of 0.1 eV is a factor of 18 at 125 °C, and of 6 at 400 °C.", "forward at 125 °C": {"log10_per_second": {"HSE06": -6.0, "HISS": -8.2, "r²SCAN": -5.6}, "spread_in_decades": 2.6, "rate_over_that_with_D_for_every_moving_H": 1.4}, "forward at 400 °C": {"log10_per_second": {"HSE06": 2.0, "HISS": 0.7, "r²SCAN": 2.2}, "spread_in_decades": 1.5, "rate_over_that_with_D_for_every_moving_H": 1.1}, "reverse at 125 °C": {"log10_per_second": {"HSE06": 6.6, "HISS": 4.9, "r²SCAN": 6.6}, "spread_in_decades": 1.7, "rate_over_that_with_D_for_every_moving_H": 1.5}, "reverse at 400 °C": {"log10_per_second": {"HSE06": 9.4, "HISS": 8.4, "r²SCAN": 9.4}, "spread_in_decades": 1.0, "rate_over_that_with_D_for_every_moving_H": 1.4}}, "electrons_in_HSE06": {"gap of 4H-SiC, eV": 3.13, "start": {"iao_charges": {"H252": -0.13, "H253": -0.27, "Si1": 1.01, "Si11": 1.36, "C30": -1.1}, "localised orbitals over the valence edge of 4H-SiC": [{"eV": 0.57, "spin": "both", "filling": 1.0, "largest_shares": {"H253": 0.29, "C30": 0.09, "H252": 0.06, "N16": 0.05}}]}, "top": {"iao_charges": {"H252": 0.04, "H253": -0.12, "Si1": 0.54, "Si11": 1.44, "C30": -1.07}, "localised orbitals over the valence edge of 4H-SiC": [{"eV": 2.48, "spin": "both", "filling": 1.0, "largest_shares": {"Si1": 0.31, "H253": 0.14, "H252": 0.13, "C8": 0.08}}]}, "end": {"iao_charges": {"H252": 0.01, "H253": 0.0, "Si1": 0.37, "Si11": 1.47, "C30": -1.08}, "localised orbitals over the valence edge of 4H-SiC": [{"eV": 2.2, "spin": "both", "filling": 1.0, "largest_shares": {"Si1": 0.54}}]}}, "ends_in_HSE06": {"start": [{"atom": "H252", "bonds_angstrom": {"Si1": 1.47}}, {"atom": "H253", "bonds_angstrom": {"Si11": 1.646}}, {"atom": "Si1", "bonds_angstrom": {"H252": 1.47, "N2": 1.77, "C20": 1.911, "C8": 2.001}, "bond_angles_degrees": [98.0, 104.2, 108.9, 109.8, 116.7, 117.7]}, {"atom": "Si11", "bonds_angstrom": {"H253": 1.646, "O210": 1.657, "N2": 1.778, "C30": 1.929, "N12": 1.935}}, {"atom": "C30", "bonds_angstrom": {"Si23": 1.845, "Si43": 1.88, "Si29": 1.884, "Si11": 1.929}, "bond_angles_degrees": [101.9, 109.3, 109.4, 110.1, 110.4, 115.5]}], "end": [{"atom": "H252", "bonds_angstrom": {"H253": 0.736}}, {"atom": "H253", "bonds_angstrom": {"H252": 0.736}}, {"atom": "Si1", "bonds_angstrom": {"N2": 1.886, "C20": 2.047, "C8": 2.073}, "bond_angles_degrees": [98.7, 99.0, 106.9]}, {"atom": "Si11", "bonds_angstrom": {"O210": 1.641, "N2": 1.725, "N12": 1.772, "C30": 1.924}, "bond_angles_degrees": [104.5, 105.0, 106.8, 112.1, 113.1, 115.3]}, {"atom": "C30", "bonds_angstrom": {"Si23": 1.869, "Si29": 1.902, "Si11": 1.924, "Si43": 1.928}, "bond_angles_degrees": [104.3, 106.6, 107.2, 108.8, 114.3, 114.9]}]}, "near_atoms_in_HSE06_angstrom": {"start": {"H253": [0.34, 0.17, 0.22], "H252": [1.69, -0.96, -0.81], "Si11": [0.53, 1.77, 0.53], "Si29": [-0.48, -0.58, 2.03], "O210": [-0.09, 1.95, -1.0], "N16": [-1.59, -1.25, 0.83], "Si1": [2.13, -0.47, 0.51], "C30": [-0.49, 1.31, 2.1], "N2": [2.22, 1.28, 0.75], "C20": [1.3, -1.27, 2.03], "O207": [-0.48, -3.08, -0.71], "Si9": [-3.16, -0.54, 0.7], "Si168": [-0.53, 2.38, -2.46], "O197": [-1.1, -1.57, -2.92], "N10": [-3.19, 1.22, 0.82], "Si23": [-2.24, 1.9, 2.12], "O237": [-1.93, 1.66, -2.89], "N12": [0.61, 3.68, 0.82], "O229": [2.22, 0.17, -3.27], "C48": [-1.34, -1.23, 3.63], "Si43": [0.41, 1.91, 3.63], "Si17": [3.09, 1.9, 2.1], "O223": [-4.04, -0.95, -0.64], "C8": [3.97, -1.25, 0.5], "O245": [2.66, -2.32, -2.68], "Si177": [3.34, -0.98, -3.27], "C24": [-2.2, 3.79, 2.05], "Si31": [-0.4, 4.38, 2.05], "C42": [-3.13, 1.28, 3.67], "Si5": [2.16, 4.42, 0.68], "O225": [-2.65, -0.14, -4.57], "C62": [-0.46, 1.27, 5.18]}, "top, those over 0.1 Å from the start": {"H253": [0.0, 0.0, 0.0], "H252": [0.66, -0.39, -0.4], "Si11": [0.54, 1.98, 0.56], "Si1": [2.2, -0.56, 0.36], "N2": [2.12, 1.26, 0.74]}, "end, those over 0.1 Å from the start": {"H253": [-2.1, 0.09, -1.48], "H252": [-1.5, -0.17, -1.13], "Si11": [0.56, 2.03, 0.57], "O210": [-0.07, 1.82, -0.93], "Si1": [2.05, -0.52, 0.31], "N2": [2.12, 1.31, 0.75], "O197": [-0.99, -1.64, -2.98], "N12": [0.6, 3.78, 0.81]}}, "run_times": ["r²SCAN relaxation in our DFT code (251 atoms): 35 s on 16 vCPUs (AMD EPYC).", "r²SCAN single point with a search for lower states in our DFT code, 5 runs (250 to 252 atoms): 76 to 239 s each on 16 vCPUs (AMD EPYC, AMD EPYC 9755, Intel Xeon).", "sketches of the reaction's routes from a model of springs: 3 s on 2 vCPUs (AMD EPYC).", "searches for saddles and their ends with a learned potential, and not DFT (252 atoms): 49 s on one shared H100.", "r²SCAN single point in our DFT code, 3 runs (252 atoms): 27 to 53 s each on 16 vCPUs (AMD EPYC, Intel Xeon, Intel Xeon 6975P-C).", "r²SCAN relaxation of a reaction's end in our DFT code, 5 runs (250 to 252 atoms): 68 to 155 s each on 16 vCPUs (AMD EPYC, Intel Xeon, Intel Xeon 6975P-C).", "r²SCAN elastic band in our DFT code (252 atoms): 798 s on 16 vCPUs (Intel Xeon 6975P-C).", "HSE06 relaxation in our DFT code (251 atoms): 246 s on 16 vCPUs (AMD EPYC).", "HSE06 single point with a search for lower states in our DFT code, 2 runs (250 to 251 atoms): 24 to 25 s each on one H200.", "HSE06 relaxation of a reaction's end in our DFT code, 2 runs (252 atoms): 301 to 463 s each on 16 vCPUs (AMD EPYC 9755, Intel Xeon 6975P-C).", "HSE06 elastic band in our DFT code (252 atoms): 2,168 s on 16 vCPUs (AMD EPYC).", "HSE06 single point with a search for lower states in our DFT code, 3 runs (252 atoms): 953 to 2,833 s each on 16 vCPUs (Intel Xeon).", "HSE06 relaxation of a reaction's end in our DFT code (250 atoms): 14 s on one H200.", "HISS single point with a search for lower states in our DFT code, 3 runs (252 atoms): 736 to 1,641 s each on 16 vCPUs (AMD EPYC, Intel Xeon).", "HISS single point with a search for lower states in our DFT code, 2 runs (250 to 251 atoms): 45 to 59 s each on one H200.", "r²SCAN displacements of hydrogen in our DFT code, 3 runs (252 atoms): 175 to 313 s each on 16 vCPUs (AMD EPYC, Intel Xeon)."]}